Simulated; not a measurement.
{"material": "amorphous Hf₂La₂O₇ on 4H-SiC", "family": "amorphous insulators on GaN and silicon carbide", "design": {"channel": "4H-SiC", "host": "Hf", "guest": "La", "share": 0.5, "nitrogen": 0}, "what": "one periodic stack of amorphous Hf₂La₂O₇ and 4H-SiC(0001), with two interfaces", "formula": "Hf16La16C120H24O68Si120", "method": "Quenched from the melt with the learned potential PET-MAD, and partly relaxed in r²SCAN with the channel's inner planes held. The barriers use this stack's line-up, HSE06 edges for the channel, and dielectric-dependent PBE0 edges for the vibrating glass. The channel is two mirrored halves, whose backs are capped with hydrogen and face each other across a gap.", "check_against_measurements": {"summary": "Barriers for holes were compared with 18 photoemission values from three groups, mostly of simple oxides on GaN. A change of insulator within one group's values was 0.63 eV off, against 1.03 eV for predicting no change, but among the metal oxides alone it was hardly better than predicting no change. Barriers for electrons failed the same check (1.6 eV off, no better than no change), and oxynitrides, the interface's own dipole and the other properties are unchecked.", "properties": {"barrier for holes": {"bar": "missed, with an error in a change of 0.63 eV, where 0.5 was allowed and predicting no change gives 1.03", "least_change_taken_as_resolved": "0.65 eV"}}, "failed": {"barrier for electrons": "an error in a change of 1.63 eV, against a bar of 0.50 and 1.60 for predicting no change"}}, "known_limit": "Against 12 measured cases on GaN and SiC, ten of this method's conduction edges were within about 0.8 eV, as often high as low. MgO's was about 3 eV too low, and that of an oxide of Al and Ti 1.5 eV too high. So a change in the barrier for electrons between insulators was no better than predicting none.", "caveats": ["By our own rule, a cell is partly crystallised if its cations' strongest Bragg peak is over half a perfect crystal's. Glassy ones have 0.15 to 0.4 of it, and some lie between.", "The hybrid's gaps of these glasses can miss those of real films by about 2 eV either way. Silica's is 9.9 eV against a measured 8.9 (Afanas'ev and Stesmans, 2000), and MgO's barriers on GaN are 2.3 eV for holes and 0.1 for electrons, against a measured 1.2 and 2.8 (Supardan and colleagues, 2019)."], "against_photoemission": "This very pair wasn't compared. In the check's Al₂Hf₂O₇ on 4H-SiC, the insulator's conduction edge over the channel's valence edge is 0.24 eV below one group's measured value, and the barrier for holes is 1.01 eV above one group's measured value. In the check's HfO₂ on 4H-SiC, the insulator's conduction edge over the channel's valence edge is 0.23 eV above one group's measured value, and the barrier for holes is 0.57 eV above one group's measured value. This design may miss by another amount.", "quench_ps": 13.8, "partly_crystallised": false, "strongest_bragg_peak_of_the_cations": 0.275, "barriers_ev": {"electrons": 0.69, "holes": 1.94}, "r2scan_gap_at_one_k_point_ev": 1.199, "largest_force_left_ev_angstrom": 0.386, "structure_from_learned_potential": {"lattice_angstrom": [[9.228, 5.328, 0.0], [-9.228, 5.328, 0.0], [0.0, 0.0, 44.933]], "sites_fractional": [["Si", 0.9994, 0.4993, 0.6091], ["Si", 0.1677, 0.8316, 0.6069], ["Si", 0.0021, 0.9971, 0.6115], ["Si", 0.1649, 0.3321, 0.6102], ["Si", 0.3283, 0.6626, 0.6105], ["Si", 0.3325, 0.1655, 0.6107], ["Si", 0.4963, 0.5019, 0.6084], ["Si", 0.6696, 0.8341, 0.6102], ["Si", 0.4995, 0.995, 0.6126], ["Si", 0.6625, 0.3302, 0.6097], ["Si", 0.8257, 0.6596, 0.6097], ["Si", 0.8325, 0.1675, 0.6118], ["C", 0.166, 0.6647, 0.5947], ["C", 0.3353, 0.9997, 0.5963], ["C", 0.1658, 0.1653, 0.5963], ["C", 0.3294, 0.4986, 0.5953], ["C", 0.498, 0.8298, 0.5968], ["C", 0.498, 0.3335, 0.5957], ["C", 0.6658, 0.6663, 0.595], ["C", 0.8363, 0.0019, 0.5969], ["C", 0.6636, 0.1634, 0.5967], ["C", 0.8307, 0.4966, 0.5958], ["C", 0.9959, 0.8278, 0.5962], ["C", 0.9986, 0.3322, 0.5959], ["Si", 0.1669, 0.6667, 0.5533], ["Si", 0.3341, 0.9999, 0.5541], ["Si", 0.1662, 0.1665, 0.5544], ["Si", 0.3324, 0.4998, 0.5538], ["Si", 0.4995, 0.8329, 0.5546], ["Si", 0.4995, 0.3331, 0.5539], ["Si", 0.6668, 0.6669, 0.5536], ["Si", 0.8342, 0.0009, 0.5547], ["Si", 0.6659, 0.1656, 0.5546], ["Si", 0.8326, 0.4992, 0.5539], ["Si", 0.9993, 0.8324, 0.554], ["Si", 0.9995, 0.3326, 0.5542], ["C", 0.1667, 0.5, 0.54], ["C", 0.3333, 0.8333, 0.54], ["C", 0.1667, 1.0, 0.54], ["C", 0.3333, 0.3333, 0.54], ["C", 0.5, 0.6667, 0.54], ["C", 0.5, 0.1667, 0.54], ["C", 0.6667, 0.5, 0.54], ["C", 0.8333, 0.8333, 0.54], ["C", 0.6667, 1.0, 0.54], ["C", 0.8333, 0.3333, 0.54], ["C", 0.0, 0.6667, 0.54], ["C", 0.0, 0.1667, 0.54], ["Si", 0.1667, 0.5, 0.4978], ["Si", 0.3333, 0.8333, 0.4978], ["Si", 0.1667, 1.0, 0.4978], ["Si", 0.3333, 0.3333, 0.4978], ["Si", 0.5, 0.6667, 0.4978], ["Si", 0.5, 0.1667, 0.4978], ["Si", 0.6667, 0.5, 0.4978], ["Si", 0.8333, 0.8333, 0.4978], ["Si", 0.6667, 1.0, 0.4978], ["Si", 0.8333, 0.3333, 0.4978], ["Si", 0.0, 0.6667, 0.4978], ["Si", 0.0, 0.1667, 0.4978], ["C", 0.1667, 0.6667, 0.4838], ["C", 0.3333, 0.0, 0.4838], ["C", 0.1667, 0.1667, 0.4838], ["C", 0.3333, 0.5, 0.4838], ["C", 0.5, 0.8333, 0.4838], ["C", 0.5, 0.3333, 0.4838], ["C", 0.6667, 0.6667, 0.4838], ["C", 0.8333, 0.0, 0.4838], ["C", 0.6667, 0.1667, 0.4838], ["C", 0.8333, 0.5, 0.4838], ["C", 0.0, 0.8333, 0.4838], ["C", 0.0, 0.3333, 0.4838], ["Si", 0.1667, 0.6667, 0.4418], ["Si", 0.3333, 0.0, 0.4418], ["Si", 0.1667, 0.1667, 0.4418], ["Si", 0.3333, 0.5, 0.4418], ["Si", 0.5, 0.8333, 0.4418], ["Si", 0.5, 0.3333, 0.4418], ["Si", 0.6667, 0.6667, 0.4418], ["Si", 0.8333, 0.0, 0.4418], ["Si", 0.6667, 0.1667, 0.4418], ["Si", 0.8333, 0.5, 0.4418], ["Si", 0.0, 0.8333, 0.4418], ["Si", 0.0, 0.3333, 0.4418], ["C", 1.0, 0.5, 0.4279], ["C", 0.1667, 0.8333, 0.4279], ["C", 0.0, 0.0, 0.4279], ["C", 0.1667, 0.3333, 0.4279], ["C", 0.3333, 0.6667, 0.4279], ["C", 0.3333, 0.1667, 0.4279], ["C", 0.5, 0.5, 0.4279], ["C", 0.6667, 0.8333, 0.4279], ["C", 0.5, 1.0, 0.4279], ["C", 0.6667, 0.3333, 0.4279], ["C", 0.8333, 0.6667, 0.4279], ["C", 0.8333, 0.1667, 0.4279], ["Si", 1.0, 0.5, 0.3857], ["Si", 0.1667, 0.8333, 0.3857], ["Si", 0.0, 0.0, 0.3857], ["Si", 0.1667, 0.3333, 0.3857], ["Si", 0.3333, 0.6667, 0.3857], ["Si", 0.3333, 0.1667, 0.3857], ["Si", 0.5, 0.5, 0.3857], ["Si", 0.6667, 0.8333, 0.3857], ["Si", 0.5, 1.0, 0.3857], ["Si", 0.6667, 0.3333, 0.3857], ["Si", 0.8333, 0.6667, 0.3857], ["Si", 0.8333, 0.1667, 0.3857], ["C", 0.1667, 0.6667, 0.3717], ["C", 0.3333, 0.0, 0.3717], ["C", 0.1667, 0.1667, 0.3717], ["C", 0.3333, 0.5, 0.3717], ["C", 0.5, 0.8333, 0.3717], ["C", 0.5, 0.3333, 0.3717], ["C", 0.6667, 0.6667, 0.3717], ["C", 0.8333, 0.0, 0.3717], ["C", 0.6667, 0.1667, 0.3717], ["C", 0.8333, 0.5, 0.3717], ["C", 0.0, 0.8333, 0.3717], ["C", 0.0, 0.3333, 0.3717], ["H", 0.1667, 0.6667, 0.3479], ["H", 0.3333, 0.0, 0.3479], ["H", 0.1667, 0.1667, 0.3479], ["H", 0.3333, 0.5, 0.3479], ["H", 0.5, 0.8333, 0.3479], ["H", 0.5, 0.3333, 0.3479], ["H", 0.6667, 0.6667, 0.3479], ["H", 0.8333, 0.0, 0.3479], ["H", 0.6667, 0.1667, 0.3479], ["H", 0.8333, 0.5, 0.3479], ["H", 0.0, 0.8333, 0.3479], ["H", 0.0, 0.3333, 0.3479], ["Si", 0.9971, 0.4978, 0.0002], ["Si", 0.1657, 0.8297, 0.0007], ["Si", 0.0063, 0.0003, 0.9989], ["Si", 0.166, 0.3339, 0.0002], ["Si", 0.3339, 0.6686, 0.9998], ["Si", 0.3344, 0.1703, 0.9986], ["Si", 0.4969, 0.5011, 0.0001], ["Si", 0.6632, 0.8337, 0.9988], ["Si", 0.5003, 0.005, 0.9996], ["Si", 0.6653, 0.344, 0.0007], ["Si", 0.8343, 0.6703, 1.0], ["Si", 0.8379, 0.1638, 0.9996], ["C", 0.1662, 0.6641, 0.014], ["C", 0.3323, 0.0014, 0.0133], ["C", 0.1676, 0.1681, 0.0136], ["C", 0.3326, 0.5022, 0.0139], ["C", 0.4996, 0.8364, 0.0135], ["C", 0.497, 0.3355, 0.0144], ["C", 0.6647, 0.6679, 0.0133], ["C", 0.8343, 0.9961, 0.013], ["C", 0.6698, 0.1725, 0.0122], ["C", 0.8347, 0.504, 0.0145], ["C", 0.0017, 0.834, 0.014], ["C", 0.9994, 0.3326, 0.014], ["Si", 0.1667, 0.6661, 0.0561], ["Si", 0.3331, 0.0004, 0.0557], ["Si", 0.1668, 0.1667, 0.0557], ["Si", 0.3333, 0.5005, 0.056], ["Si", 0.5, 0.8338, 0.0558], ["Si", 0.4991, 0.3336, 0.0562], ["Si", 0.6662, 0.6671, 0.0557], ["Si", 0.8336, 0.9989, 0.0556], ["Si", 0.6674, 0.1679, 0.0554], ["Si", 0.8337, 0.5008, 0.0562], ["Si", 0.0002, 0.8336, 0.056], ["Si", 0.9998, 0.3331, 0.056], ["C", 0.1667, 0.5, 0.0699], ["C", 0.3333, 0.8333, 0.0699], ["C", 0.1667, 1.0, 0.0699], ["C", 0.3333, 0.3333, 0.0699], ["C", 0.5, 0.6667, 0.0699], ["C", 0.5, 0.1667, 0.0699], ["C", 0.6667, 0.5, 0.0699], ["C", 0.8333, 0.8333, 0.0699], ["C", 0.6667, 1.0, 0.0699], ["C", 0.8333, 0.3333, 0.0699], ["C", 0.0, 0.6667, 0.0699], ["C", 0.0, 0.1667, 0.0699], ["Si", 0.1667, 0.5, 0.1121], ["Si", 0.3333, 0.8333, 0.1121], ["Si", 0.1667, 1.0, 0.1121], ["Si", 0.3333, 0.3333, 0.1121], ["Si", 0.5, 0.6667, 0.1121], ["Si", 0.5, 0.1667, 0.1121], ["Si", 0.6667, 0.5, 0.1121], ["Si", 0.8333, 0.8333, 0.1121], ["Si", 0.6667, 1.0, 0.1121], ["Si", 0.8333, 0.3333, 0.1121], ["Si", 0.0, 0.6667, 0.1121], ["Si", 0.0, 0.1667, 0.1121], ["C", 0.1667, 0.6667, 0.1261], ["C", 0.3333, 0.0, 0.1261], ["C", 0.1667, 0.1667, 0.1261], ["C", 0.3333, 0.5, 0.1261], ["C", 0.5, 0.8333, 0.1261], ["C", 0.5, 0.3333, 0.1261], ["C", 0.6667, 0.6667, 0.1261], ["C", 0.8333, 0.0, 0.1261], ["C", 0.6667, 0.1667, 0.1261], ["C", 0.8333, 0.5, 0.1261], ["C", 0.0, 0.8333, 0.1261], ["C", 0.0, 0.3333, 0.1261], ["Si", 0.1667, 0.6667, 0.1681], ["Si", 0.3333, 0.0, 0.1681], ["Si", 0.1667, 0.1667, 0.1681], ["Si", 0.3333, 0.5, 0.1681], ["Si", 0.5, 0.8333, 0.1681], ["Si", 0.5, 0.3333, 0.1681], ["Si", 0.6667, 0.6667, 0.1681], ["Si", 0.8333, 0.0, 0.1681], ["Si", 0.6667, 0.1667, 0.1681], ["Si", 0.8333, 0.5, 0.1681], ["Si", 0.0, 0.8333, 0.1681], ["Si", 0.0, 0.3333, 0.1681], ["C", 1.0, 0.5, 0.182], ["C", 0.1667, 0.8333, 0.182], ["C", 0.0, 0.0, 0.182], ["C", 0.1667, 0.3333, 0.182], ["C", 0.3333, 0.6667, 0.182], ["C", 0.3333, 0.1667, 0.182], ["C", 0.5, 0.5, 0.182], ["C", 0.6667, 0.8333, 0.182], ["C", 0.5, 1.0, 0.182], ["C", 0.6667, 0.3333, 0.182], ["C", 0.8333, 0.6667, 0.182], ["C", 0.8333, 0.1667, 0.182], ["Si", 1.0, 0.5, 0.2241], ["Si", 0.1667, 0.8333, 0.2241], ["Si", 0.0, 0.0, 0.2241], ["Si", 0.1667, 0.3333, 0.2241], ["Si", 0.3333, 0.6667, 0.2241], ["Si", 0.3333, 0.1667, 0.2241], ["Si", 0.5, 0.5, 0.2241], ["Si", 0.6667, 0.8333, 0.2241], ["Si", 0.5, 1.0, 0.2241], ["Si", 0.6667, 0.3333, 0.2241], ["Si", 0.8333, 0.6667, 0.2241], ["Si", 0.8333, 0.1667, 0.2241], ["C", 0.1667, 0.6667, 0.2382], ["C", 0.3333, 0.0, 0.2382], ["C", 0.1667, 0.1667, 0.2382], ["C", 0.3333, 0.5, 0.2382], ["C", 0.5, 0.8333, 0.2382], ["C", 0.5, 0.3333, 0.2382], ["C", 0.6667, 0.6667, 0.2382], ["C", 0.8333, 0.0, 0.2382], ["C", 0.6667, 0.1667, 0.2382], ["C", 0.8333, 0.5, 0.2382], ["C", 0.0, 0.8333, 0.2382], ["C", 0.0, 0.3333, 0.2382], ["H", 0.1667, 0.6667, 0.262], ["H", 0.3333, 0.0, 0.262], ["H", 0.1667, 0.1667, 0.262], ["H", 0.3333, 0.5, 0.262], ["H", 0.5, 0.8333, 0.262], ["H", 0.5, 0.3333, 0.262], ["H", 0.6667, 0.6667, 0.262], ["H", 0.8333, 0.0, 0.262], ["H", 0.6667, 0.1667, 0.262], ["H", 0.8333, 0.5, 0.262], ["H", 0.0, 0.8333, 0.262], ["H", 0.0, 0.3333, 0.262], ["Hf", 0.6574, 0.9953, 0.7591], ["O", 0.0195, 0.9832, 0.6469], ["O", 0.5197, 0.7717, 0.8938], ["La", 0.0523, 0.3955, 0.807], ["O", 0.381, 0.8487, 0.8489], ["O", 0.8558, 0.1071, 0.7847], ["La", 0.9562, 0.0063, 0.8222], ["La", 0.1824, 0.1597, 0.6819], ["O", 0.4298, 0.5779, 0.8488], ["Hf", 0.1318, 0.4728, 0.6768], ["O", 0.6619, 0.3753, 0.9649], ["O", 0.9065, 0.0708, 0.8786], ["O", 0.4909, 0.5029, 0.9627], ["O", 0.4939, 0.495, 0.905], ["O", 0.5137, 0.8979, 0.7242], ["O", 0.8292, 0.0042, 0.729], ["O", 0.0796, 0.7972, 0.8359], ["O", 0.9466, 0.3708, 0.9017], ["O", 0.0152, 0.4188, 0.7558], ["O", 0.4245, 0.4852, 0.7627], ["La", 0.8534, 0.9742, 0.9287], ["O", 0.7003, 0.3972, 0.7053], ["O", 0.6559, 0.3362, 0.6463], ["O", 0.3368, 0.6728, 0.9623], ["O", 0.1302, 0.2408, 0.7685], ["Hf", 0.0181, 0.6969, 0.7956], ["La", 0.0385, 0.7574, 0.6709], ["La", 0.8998, 0.5373, 0.8691], ["O", 0.2463, 0.0579, 0.8768], ["Hf", 0.2853, 0.9709, 0.8425], ["O", 0.225, 0.063, 0.8089], ["La", 0.757, 0.2677, 0.9345], ["O", 0.5025, 0.0105, 0.963], ["O", 0.7689, 0.2194, 0.7354], ["Hf", 0.6326, 0.6794, 0.8743], ["O", 0.14, 0.2593, 0.8363], ["Hf", 0.3224, 0.6621, 0.8688], ["O", 0.3174, 0.8424, 0.9153], ["Hf", 0.4942, 0.8617, 0.9339], ["O", 0.9923, 0.4951, 0.9635], ["O", 0.6842, 0.5541, 0.8502], ["Hf", 0.8738, 0.4656, 0.7353], ["O", 0.3082, 0.6487, 0.6469], ["Hf", 0.3118, 0.4439, 0.932], ["O", 0.5025, 0.988, 0.6488], ["Hf", 0.0315, 0.2858, 0.8748], ["La", 0.3399, 0.6682, 0.7533], ["O", 0.0332, 0.6937, 0.9059], ["O", 0.8506, 0.1524, 0.9636], ["O", 0.6518, 0.6257, 0.7069], ["O", 0.3327, 0.1616, 0.6462], ["Hf", 0.9637, 0.2129, 0.742], ["La", 0.2198, 0.9995, 0.9287], ["O", 0.6558, 0.0345, 0.9117], ["La", 0.6408, 0.2777, 0.8036], ["O", 0.8848, 0.7971, 0.7909], ["O", 0.2452, 0.5644, 0.9106], ["Hf", 0.5311, 0.4194, 0.7354], ["La", 0.5127, 0.7591, 0.6811], ["O", 0.8283, 0.6737, 0.9639], ["O", 0.7654, 0.7318, 0.9089], ["O", 0.1884, 0.6648, 0.7907], ["O", 0.7168, 0.4321, 0.9064], ["O", 0.5612, 0.0539, 0.7886], ["O", 0.8569, 0.2526, 0.8434], ["La", 0.6713, 0.1692, 0.6821], ["O", 0.0239, 0.9977, 0.9624], ["O", 0.0135, 0.5147, 0.6449], ["O", 0.4358, 0.3514, 0.6954], ["O", 0.703, 0.4713, 0.7624], ["O", 0.6762, 0.8341, 0.6457], ["O", 0.3395, 0.1749, 0.9624], ["O", 0.9796, 0.6735, 0.7501], ["O", 0.4669, 0.3632, 0.813], ["La", 0.6496, 0.0237, 0.8586], ["O", 0.4157, 0.2228, 0.7541], ["Hf", 0.3035, 0.2467, 0.7851], ["O", 0.2955, 0.5863, 0.7047], ["La", 0.6199, 0.6269, 0.803], ["O", 0.8281, 0.1796, 0.6476], ["O", 0.4996, 0.5169, 0.6444], ["O", 0.2019, 0.2923, 0.9008], ["Hf", 0.623, 0.4809, 0.6722], ["La", 0.3893, 0.3167, 0.8632], ["O", 0.892, 0.5019, 0.8108], ["O", 0.5002, 0.1496, 0.8453], ["O", 0.7119, 0.8359, 0.8419], ["Hf", 0.6732, 0.5427, 0.9353], ["O", 0.6473, 0.8354, 0.9616], ["O", 0.1608, 0.8118, 0.9642], ["O", 0.0063, 0.5429, 0.6996], ["O", 0.5907, 0.7902, 0.7724], ["O", 0.0584, 0.2878, 0.702], ["Hf", 0.1354, 0.6483, 0.9349], ["O", 0.0541, 0.9147, 0.705], ["La", 0.8578, 0.8073, 0.7368], ["O", 0.1733, 0.3411, 0.964], ["O", 0.8134, 0.6435, 0.6467], ["O", 0.1254, 0.51, 0.8546], ["O", 0.1648, 0.3388, 0.6466]]}, "structure_after_r2scan": {"lattice_angstrom": [[9.228, 5.328, 0.0], [-9.228, 5.328, 0.0], [0.0, 0.0, 44.933]], "sites_fractional": [["Si", 0.9978, 0.4982, 0.6095], ["Si", 0.1683, 0.8335, 0.5998], ["Si", 0.0025, 0.0004, 0.6115], ["Si", 0.1656, 0.3347, 0.6104], ["Si", 0.3317, 0.6649, 0.6104], ["Si", 0.3323, 0.1668, 0.6109], ["Si", 0.4966, 0.502, 0.6085], ["Si", 0.6711, 0.8339, 0.6103], ["Si", 0.5021, 0.9959, 0.6127], ["Si", 0.6623, 0.3316, 0.61], ["Si", 0.8255, 0.659, 0.6097], ["Si", 0.8325, 0.1681, 0.6125], ["C", 0.1663, 0.6654, 0.595], ["C", 0.3364, 0.0007, 0.5964], ["C", 0.1664, 0.1672, 0.5966], ["C", 0.3301, 0.5, 0.5955], ["C", 0.4999, 0.8311, 0.5969], ["C", 0.4974, 0.3332, 0.5959], ["C", 0.6665, 0.6663, 0.595], ["C", 0.8366, 0.0026, 0.597], ["C", 0.664, 0.1648, 0.5971], ["C", 0.831, 0.4971, 0.5959], ["C", 0.9968, 0.8292, 0.5965], ["C", 0.9987, 0.3327, 0.5963], ["Si", 0.1669, 0.6656, 0.5526], ["Si", 0.3354, 0.0012, 0.5533], ["Si", 0.1664, 0.1677, 0.5545], ["Si", 0.333, 0.5001, 0.5539], ["Si", 0.5005, 0.833, 0.5547], ["Si", 0.4992, 0.3334, 0.5541], ["Si", 0.6665, 0.6663, 0.5537], ["Si", 0.8344, 0.0017, 0.5548], ["Si", 0.6664, 0.1659, 0.5548], ["Si", 0.832, 0.4985, 0.554], ["Si", 0.9982, 0.8323, 0.5531], ["Si", 0.9989, 0.3322, 0.5544], ["C", 0.1667, 0.5, 0.54], ["C", 0.3333, 0.8333, 0.54], ["C", 0.1667, 1.0, 0.54], ["C", 0.3333, 0.3333, 0.54], ["C", 0.5, 0.6667, 0.54], ["C", 0.5, 0.1667, 0.54], ["C", 0.6667, 0.5, 0.54], ["C", 0.8333, 0.8333, 0.54], ["C", 0.6667, 1.0, 0.54], ["C", 0.8333, 0.3333, 0.54], ["C", 0.0, 0.6667, 0.54], ["C", 0.0, 0.1667, 0.54], ["Si", 0.1667, 0.5, 0.4978], ["Si", 0.3333, 0.8333, 0.4978], ["Si", 0.1667, 1.0, 0.4978], ["Si", 0.3333, 0.3333, 0.4978], ["Si", 0.5, 0.6667, 0.4978], ["Si", 0.5, 0.1667, 0.4978], ["Si", 0.6667, 0.5, 0.4978], ["Si", 0.8333, 0.8333, 0.4978], ["Si", 0.6667, 1.0, 0.4978], ["Si", 0.8333, 0.3333, 0.4978], ["Si", 0.0, 0.6667, 0.4978], ["Si", 0.0, 0.1667, 0.4978], ["C", 0.1667, 0.6667, 0.4838], ["C", 0.3333, 0.0, 0.4838], ["C", 0.1667, 0.1667, 0.4838], ["C", 0.3333, 0.5, 0.4838], ["C", 0.5, 0.8333, 0.4838], ["C", 0.5, 0.3333, 0.4838], ["C", 0.6667, 0.6667, 0.4838], ["C", 0.8333, 0.0, 0.4838], ["C", 0.6667, 0.1667, 0.4838], ["C", 0.8333, 0.5, 0.4838], ["C", 0.0, 0.8333, 0.4838], ["C", 0.0, 0.3333, 0.4838], ["Si", 0.1667, 0.6667, 0.4418], ["Si", 0.3333, 0.0, 0.4418], ["Si", 0.1667, 0.1667, 0.4418], ["Si", 0.3333, 0.5, 0.4418], ["Si", 0.5, 0.8333, 0.4418], ["Si", 0.5, 0.3333, 0.4418], ["Si", 0.6667, 0.6667, 0.4418], ["Si", 0.8333, 0.0, 0.4418], ["Si", 0.6667, 0.1667, 0.4418], ["Si", 0.8333, 0.5, 0.4418], ["Si", 0.0, 0.8333, 0.4418], ["Si", 0.0, 0.3333, 0.4418], ["C", 1.0, 0.5, 0.4279], ["C", 0.1667, 0.8333, 0.4279], ["C", 0.0, 0.0, 0.4279], ["C", 0.1667, 0.3333, 0.4279], ["C", 0.3333, 0.6667, 0.4279], ["C", 0.3333, 0.1667, 0.4279], ["C", 0.5, 0.5, 0.4279], ["C", 0.6667, 0.8333, 0.4279], ["C", 0.5, 1.0, 0.4279], ["C", 0.6667, 0.3333, 0.4279], ["C", 0.8333, 0.6667, 0.4279], ["C", 0.8333, 0.1667, 0.4279], ["Si", 1.0, 0.5, 0.3857], ["Si", 0.1667, 0.8333, 0.3857], ["Si", 0.0, 0.0, 0.3857], ["Si", 0.1667, 0.3333, 0.3857], ["Si", 0.3333, 0.6667, 0.3857], ["Si", 0.3333, 0.1667, 0.3857], ["Si", 0.5, 0.5, 0.3857], ["Si", 0.6667, 0.8333, 0.3857], ["Si", 0.5, 1.0, 0.3857], ["Si", 0.6667, 0.3333, 0.3857], ["Si", 0.8333, 0.6667, 0.3857], ["Si", 0.8333, 0.1667, 0.3857], ["C", 0.1667, 0.6667, 0.3717], ["C", 0.3333, 0.0, 0.3717], ["C", 0.1667, 0.1667, 0.3717], ["C", 0.3333, 0.5, 0.3717], ["C", 0.5, 0.8333, 0.3717], ["C", 0.5, 0.3333, 0.3717], ["C", 0.6667, 0.6667, 0.3717], ["C", 0.8333, 0.0, 0.3717], ["C", 0.6667, 0.1667, 0.3717], ["C", 0.8333, 0.5, 0.3717], ["C", 0.0, 0.8333, 0.3717], ["C", 0.0, 0.3333, 0.3717], ["H", 0.1667, 0.6667, 0.3479], ["H", 0.3333, 0.0, 0.3479], ["H", 0.1667, 0.1667, 0.3479], ["H", 0.3333, 0.5, 0.3479], ["H", 0.5, 0.8333, 0.3479], ["H", 0.5, 0.3333, 0.3479], ["H", 0.6667, 0.6667, 0.3479], ["H", 0.8333, 0.0, 0.3479], ["H", 0.6667, 0.1667, 0.3479], ["H", 0.8333, 0.5, 0.3479], ["H", 0.0, 0.8333, 0.3479], ["H", 0.0, 0.3333, 0.3479], ["Si", 0.9974, 0.498, 0.0012], ["Si", 0.1653, 0.8263, 0.9997], ["Si", 0.0076, 0.999, 0.9993], ["Si", 0.1665, 0.3351, 0.0004], ["Si", 0.3336, 0.6685, 1.0], ["Si", 0.3333, 0.1696, 0.9978], ["Si", 0.4999, 0.5009, 0.0006], ["Si", 0.6635, 0.8326, 0.9998], ["Si", 0.4988, 0.0035, 0.9994], ["Si", 0.6665, 0.3412, 0.0007], ["Si", 0.8346, 0.6693, 0.0008], ["Si", 0.8387, 0.1622, 0.0003], ["C", 0.1664, 0.6634, 0.0145], ["C", 0.3311, 0.0004, 0.0127], ["C", 0.1681, 0.1687, 0.0135], ["C", 0.3345, 0.5023, 0.0138], ["C", 0.4997, 0.8364, 0.0138], ["C", 0.4978, 0.3335, 0.014], ["C", 0.6655, 0.6676, 0.0139], ["C", 0.8353, 0.9949, 0.0136], ["C", 0.6696, 0.1701, 0.0122], ["C", 0.8339, 0.5025, 0.0149], ["C", 0.0029, 0.8327, 0.0141], ["C", 0.9996, 0.3322, 0.0144], ["Si", 0.1667, 0.6661, 0.0562], ["Si", 0.3325, 0.0002, 0.0553], ["Si", 0.167, 0.1668, 0.0556], ["Si", 0.3336, 0.5005, 0.0559], ["Si", 0.4997, 0.8338, 0.0558], ["Si", 0.499, 0.3329, 0.0559], ["Si", 0.6663, 0.6669, 0.056], ["Si", 0.8338, 0.9985, 0.0557], ["Si", 0.6673, 0.1674, 0.0553], ["Si", 0.8335, 0.5005, 0.0563], ["Si", 0.0007, 0.8333, 0.0559], ["Si", 0.9999, 0.333, 0.0561], ["C", 0.1667, 0.5, 0.0699], ["C", 0.3333, 0.8333, 0.0699], ["C", 0.1667, 1.0, 0.0699], ["C", 0.3333, 0.3333, 0.0699], ["C", 0.5, 0.6667, 0.0699], ["C", 0.5, 0.1667, 0.0699], ["C", 0.6667, 0.5, 0.0699], ["C", 0.8333, 0.8333, 0.0699], ["C", 0.6667, 1.0, 0.0699], ["C", 0.8333, 0.3333, 0.0699], ["C", 0.0, 0.6667, 0.0699], ["C", 0.0, 0.1667, 0.0699], ["Si", 0.1667, 0.5, 0.1121], ["Si", 0.3333, 0.8333, 0.1121], ["Si", 0.1667, 1.0, 0.1121], ["Si", 0.3333, 0.3333, 0.1121], ["Si", 0.5, 0.6667, 0.1121], ["Si", 0.5, 0.1667, 0.1121], ["Si", 0.6667, 0.5, 0.1121], ["Si", 0.8333, 0.8333, 0.1121], ["Si", 0.6667, 1.0, 0.1121], ["Si", 0.8333, 0.3333, 0.1121], ["Si", 0.0, 0.6667, 0.1121], ["Si", 0.0, 0.1667, 0.1121], ["C", 0.1667, 0.6667, 0.1261], ["C", 0.3333, 0.0, 0.1261], ["C", 0.1667, 0.1667, 0.1261], ["C", 0.3333, 0.5, 0.1261], ["C", 0.5, 0.8333, 0.1261], ["C", 0.5, 0.3333, 0.1261], ["C", 0.6667, 0.6667, 0.1261], ["C", 0.8333, 0.0, 0.1261], ["C", 0.6667, 0.1667, 0.1261], ["C", 0.8333, 0.5, 0.1261], ["C", 0.0, 0.8333, 0.1261], ["C", 0.0, 0.3333, 0.1261], ["Si", 0.1667, 0.6667, 0.1681], ["Si", 0.3333, 0.0, 0.1681], ["Si", 0.1667, 0.1667, 0.1681], ["Si", 0.3333, 0.5, 0.1681], ["Si", 0.5, 0.8333, 0.1681], ["Si", 0.5, 0.3333, 0.1681], ["Si", 0.6667, 0.6667, 0.1681], ["Si", 0.8333, 0.0, 0.1681], ["Si", 0.6667, 0.1667, 0.1681], ["Si", 0.8333, 0.5, 0.1681], ["Si", 0.0, 0.8333, 0.1681], ["Si", 0.0, 0.3333, 0.1681], ["C", 1.0, 0.5, 0.182], ["C", 0.1667, 0.8333, 0.182], ["C", 0.0, 0.0, 0.182], ["C", 0.1667, 0.3333, 0.182], ["C", 0.3333, 0.6667, 0.182], ["C", 0.3333, 0.1667, 0.182], ["C", 0.5, 0.5, 0.182], ["C", 0.6667, 0.8333, 0.182], ["C", 0.5, 1.0, 0.182], ["C", 0.6667, 0.3333, 0.182], ["C", 0.8333, 0.6667, 0.182], ["C", 0.8333, 0.1667, 0.182], ["Si", 1.0, 0.5, 0.2241], ["Si", 0.1667, 0.8333, 0.2241], ["Si", 0.0, 0.0, 0.2241], ["Si", 0.1667, 0.3333, 0.2241], ["Si", 0.3333, 0.6667, 0.2241], ["Si", 0.3333, 0.1667, 0.2241], ["Si", 0.5, 0.5, 0.2241], ["Si", 0.6667, 0.8333, 0.2241], ["Si", 0.5, 1.0, 0.2241], ["Si", 0.6667, 0.3333, 0.2241], ["Si", 0.8333, 0.6667, 0.2241], ["Si", 0.8333, 0.1667, 0.2241], ["C", 0.1667, 0.6667, 0.2382], ["C", 0.3333, 0.0, 0.2382], ["C", 0.1667, 0.1667, 0.2382], ["C", 0.3333, 0.5, 0.2382], ["C", 0.5, 0.8333, 0.2382], ["C", 0.5, 0.3333, 0.2382], ["C", 0.6667, 0.6667, 0.2382], ["C", 0.8333, 0.0, 0.2382], ["C", 0.6667, 0.1667, 0.2382], ["C", 0.8333, 0.5, 0.2382], ["C", 0.0, 0.8333, 0.2382], ["C", 0.0, 0.3333, 0.2382], ["H", 0.1667, 0.6667, 0.262], ["H", 0.3333, 0.0, 0.262], ["H", 0.1667, 0.1667, 0.262], ["H", 0.3333, 0.5, 0.262], ["H", 0.5, 0.8333, 0.262], ["H", 0.5, 0.3333, 0.262], ["H", 0.6667, 0.6667, 0.262], ["H", 0.8333, 0.0, 0.262], ["H", 0.6667, 0.1667, 0.262], ["H", 0.8333, 0.5, 0.262], ["H", 0.0, 0.8333, 0.262], ["H", 0.0, 0.3333, 0.262], ["Hf", 0.6678, 0.0103, 0.7579], ["O", 0.0222, 0.9849, 0.6468], ["O", 0.5492, 0.7841, 0.8958], ["La", 0.0482, 0.3953, 0.8103], ["O", 0.4091, 0.8617, 0.8496], ["O", 0.8434, 0.1646, 0.7857], ["La", 0.9962, 0.0014, 0.8282], ["La", 0.1865, 0.171, 0.6814], ["O", 0.4501, 0.5915, 0.8508], ["Hf", 0.1434, 0.4887, 0.6768], ["O", 0.6672, 0.3683, 0.9645], ["O", 0.9207, 0.0903, 0.8835], ["O", 0.5016, 0.5022, 0.9632], ["O", 0.5103, 0.4908, 0.9051], ["O", 0.5647, 0.9586, 0.7172], ["O", 0.8587, 0.0254, 0.7355], ["O", 0.0939, 0.8272, 0.8341], ["O", 0.9969, 0.4123, 0.9084], ["O", 0.0433, 0.4508, 0.7563], ["O", 0.4225, 0.4911, 0.7629], ["La", 0.8549, 0.9663, 0.9304], ["O", 0.714, 0.4206, 0.7055], ["O", 0.6559, 0.3423, 0.6465], ["O", 0.3361, 0.6777, 0.963], ["O", 0.1278, 0.2451, 0.7733], ["Hf", 0.0264, 0.705, 0.796], ["La", 0.0522, 0.7785, 0.6693], ["La", 0.9095, 0.5404, 0.87], ["O", 0.2768, 0.057, 0.8758], ["Hf", 0.3174, 0.9822, 0.84], ["O", 0.2537, 0.0903, 0.8098], ["La", 0.778, 0.2739, 0.9348], ["O", 0.4951, 0.0058, 0.9626], ["O", 0.7933, 0.2523, 0.7336], ["Hf", 0.6489, 0.6844, 0.8752], ["O", 0.1468, 0.2669, 0.84], ["Hf", 0.3435, 0.6771, 0.8721], ["O", 0.3215, 0.8125, 0.9118], ["Hf", 0.4981, 0.8583, 0.9352], ["O", 0.9911, 0.4929, 0.9648], ["O", 0.7001, 0.5621, 0.85], ["Hf", 0.8922, 0.4873, 0.7345], ["O", 0.3106, 0.6558, 0.6468], ["Hf", 0.3232, 0.4174, 0.933], ["O", 0.5017, 0.9876, 0.6489], ["Hf", 0.0594, 0.3041, 0.8786], ["La", 0.3314, 0.6654, 0.7556], ["O", 0.0462, 0.6963, 0.907], ["O", 0.8523, 0.1476, 0.9644], ["O", 0.6525, 0.639, 0.7066], ["O", 0.3301, 0.1538, 0.6465], ["Hf", 0.9805, 0.24, 0.7439], ["La", 0.2235, 0.9807, 0.9284], ["O", 0.6547, 0.0423, 0.9127], ["La", 0.6426, 0.2759, 0.7979], ["O", 0.8969, 0.8134, 0.7916], ["O", 0.2745, 0.5494, 0.9112], ["Hf", 0.5428, 0.4404, 0.7348], ["La", 0.5207, 0.7788, 0.6809], ["O", 0.828, 0.6722, 0.9648], ["O", 0.7817, 0.7285, 0.9095], ["O", 0.2004, 0.6802, 0.7939], ["O", 0.7279, 0.4269, 0.9061], ["O", 0.5381, 0.0462, 0.7826], ["O", 0.8792, 0.2822, 0.8523], ["La", 0.6721, 0.1769, 0.6833], ["O", 0.0264, 0.9942, 0.9629], ["O", 0.0166, 0.519, 0.6451], ["O", 0.4428, 0.3551, 0.6959], ["O", 0.7198, 0.5055, 0.7613], ["O", 0.6814, 0.8326, 0.6457], ["O", 0.334, 0.176, 0.9612], ["O", 0.0003, 0.6943, 0.7509], ["O", 0.4808, 0.3824, 0.8128], ["La", 0.6768, 0.0378, 0.8612], ["O", 0.441, 0.2459, 0.7559], ["Hf", 0.3187, 0.2691, 0.785], ["O", 0.3036, 0.6113, 0.7054], ["La", 0.6328, 0.6431, 0.8043], ["O", 0.8286, 0.1791, 0.6484], ["O", 0.4984, 0.5152, 0.6445], ["O", 0.2166, 0.2707, 0.9018], ["Hf", 0.6311, 0.4929, 0.6719], ["La", 0.4148, 0.3209, 0.8631], ["O", 0.8995, 0.5101, 0.8111], ["O", 0.5257, 0.1642, 0.8422], ["O", 0.7414, 0.8492, 0.844], ["Hf", 0.683, 0.5379, 0.9356], ["O", 0.648, 0.8333, 0.9626], ["O", 0.1628, 0.8027, 0.9634], ["O", 0.0223, 0.567, 0.6992], ["O", 0.5981, 0.803, 0.7695], ["O", 0.0805, 0.3096, 0.7037], ["Hf", 0.1355, 0.6172, 0.933], ["O", 0.0615, 0.9194, 0.7042], ["La", 0.8644, 0.8155, 0.7381], ["O", 0.1751, 0.3483, 0.9642], ["O", 0.8197, 0.6499, 0.6468], ["O", 0.1473, 0.5272, 0.8567], ["O", 0.1676, 0.3443, 0.647]]}, "definitions": "The barrier for holes is the channel's valence edge less the insulator's, and that for electrons is the insulator's conduction edge less the channel's. By our own rule, the glass's valence edge passes over one filled level for every 20 anions, which in oxides usually puts it 0.2 to 0.7 eV under the highest, and with nitrogen can put it further. Its conduction edge passes over up to as many empty levels that are spread over fewer than ten atoms.", "run_times": ["r²SCAN and HSE06 on the channel's crystal (8 atoms): 8 s on 16 vCPUs (Intel Xeon).", "melt, quench and vibrations of the glass with PET-MAD, 6 runs (99 atoms): 818 to 2,254 s each on 4 vCPUs (AMD EPYC, Intel Xeon).", "r²SCAN relaxation of the glass in the DFT code, 6 runs (99 atoms): 129 to 934 s each on 16 vCPUs (AMD EPYC, Intel Xeon).", "levels of the glass in the DFT code, once with HSE06 and twice with dielectric-dependent PBE0, 6 runs (99 atoms): 466 to 1,230 s each on 16 vCPUs (AMD EPYC, Intel Xeon).", "melt and quench of the insulator on the channel with PET-MAD, 10 runs (268 atoms): 567 to 1,858 s each on 16 vCPUs (AMD EPYC, Intel Xeon).", "r²SCAN relaxation of the stack in the DFT code, 10 runs (364 atoms): 276 to 1,226 s each on 16 vCPUs (AMD EPYC, Intel Xeon)."]}